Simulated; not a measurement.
{"formula": "Na2PbInCl5", "space_group": "Cmc2_1", "property": "Bader charges", "method": {"name": "r²SCAN+rVV10, with Bader's analysis of the density", "program": "our DFT code", "known_error": "In our tests on over 100 crystals, our DFT code's and VASP's mean charges of an element differed by 0.01 e in the median, and by about 0.3 e at most, in perchlorates, where our DFT code's match a calculation with all the electrons."}, "notes": ["Sites are numbered by element in the order of the structure's list, and are given only where an element's atoms differ by 0.05 e or more.", "A Bader charge is not an oxidation state: in a salt it's usually smaller, and in an alloy it also counts how the atoms share the space.", "Our own script averages the atoms' charges, and gives any maximum of the density on a bond between two like atoms of a non-metal or metalloid to those atoms.", "The values leave out spin–orbit coupling.", "The remaining notes are on the crystal's structure and ground state.", "Without spin–orbit coupling, the gap in r²SCAN+rVV10 of a halide of Tl or Pb is typically about 10% too narrow."], "structure": {"cell": {"a": 3.963, "b": 17.501, "c": 14.811}, "sites": [["Na", "4a", 0, 0.0089, 0], ["Na", "4a", 0, 0.1693, 0.4206], ["Pb", "4a", 0, 0.2912, 0.6243], ["In", "4a", 0, 0.4235, 0.2465], ["Cl", "4a", 0, 0.1265, 0.6067], ["Cl", "4a", 0, 0.2111, 0.978], ["Cl", "4a", 0, 0.2344, 0.2575], ["Cl", "4a", 0, 0.4524, 0.6213], ["Cl", "4a", 0, 0.439, 0.8987]], "relaxed_in": "r²SCAN+rVV10", "starting_structure": "a calculated one from the Alexandria database"}, "values": {"mean_charges_e": {"Na": 0.89, "Pb": 1.31, "In": 0.77, "Cl": -0.77}, "charges_of_unlike_sites_e": {"Cl1": -0.75, "Cl2": -0.75, "Cl3": -0.71, "Cl4": -0.76, "Cl5": -0.87}, "mean_basin_volumes_Å3": {"Na": 9.7, "Pb": 23.6, "In": 35.5, "Cl": 34.9}}, "ground_state": {"method": "r²SCAN+rVV10", "program": "our DFT code", "energy_above_hull_meV_per_atom": 93, "magnetic_order": "none"}, "run_times": {"this_property": ["Our DFT code, r²SCAN+rVV10 single point with Bader charges (18 atoms, 96 k-points): 18 s on 16 vCPUs (Intel Xeon)."]}}